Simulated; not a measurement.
{"formula": "Sn2O(CN2)", "space_group": "Pccn", "property": "self-trapping of a carrier as a small polaron", "of": {"carrier": "hole"}, "method": {"name": "r²SCAN supercell at one k-point, searched from several distortions in PBEsol, with the carrier's self-interaction avoided by taking its energy from an orbital of the distorted, neutral cell and its forces from a run with a twentieth of it", "program": "VASP 6.6.1, with our DFT code for the permittivities", "known_error": "In 34 cases in oxides and halides, of which only three were free holes, it agreed with measurement on whether a carrier traps itself."}, "notes": ["A starting distortion around a single atom was calculated for Sn, N and O, and for no other element.", "The values leave out spin–orbit coupling.", "The remaining notes are on the crystal's structure and ground state.", "The gap in r²SCAN is typically 20 to 30% too narrow, by our tests."], "values": {"trapping_energy_eV": 0.0}, "structure": {"cell": {"a": 5.46, "b": 13.506, "c": 5.561}, "sites": [["Sn", "8e", 0.0476, 0.1505, 0.4651], ["C", "4a", 0, 0, 0], ["O", "4c", 0.25, 0.25, 0.2504], ["N", "8e", 0.1231, 0.0665, 0.0874]], "relaxed_in": "r²SCAN", "starting_structure": "a calculated one from the Materials Cloud three-dimensional crystals database, as copied in the data set Massive Atomic Diversity"}, "ground_state": {"method": "r²SCAN", "program": "our DFT code", "energy_above_hull_meV_per_atom": 78, "magnetic_order": "none"}, "notes_on_the_results": {"notes": ["The supercell has 96 atoms, and its images lie 11.1 Å apart. In that cell, at one mean-value k-point, away from Γ, VASP relaxed five starting distortions with PBEsol, in which none bound the hole, and then the likeliest of them with r²SCAN. In r²SCAN, at that k-point, the undistorted cell's highest filled orbital is 48% on Sn, 31% on N and 20% on O, counting only what lies within spheres about the atoms.", "No self-trapped hole was found. From the likeliest starting structure it spread too far to count as localised in both functionals, even when the forces that it exerts on the atoms were artificially increased. So the trapping energy is given as 0. A large polaron, wider than the cell, isn't ruled out."]}, "run_times": {"this_property": ["Our DFT code, r²SCAN single point (24 atoms, 24 k-points): 17 s on 4 vCPUs (AMD EPYC).", "Our DFT code, r²SCAN DFPT Γ-point phonons, permittivity and Born charges with their ground state (24 atoms, 40 k-points, further k-points of its own for the field's response): 1.8 min on 16 vCPUs (AMD EPYC).", "Our DFT code, r²SCAN DFPT Γ-point phonons with their ground state (24 atoms, 168 k-points): 3.5 min on 16 vCPUs (AMD EPYC)."]}}